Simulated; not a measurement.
{"formula": "CaAgSn2", "space_group": "I4/mmm", "property": "relaxed structure and formation energy", "method": {"name": "r²SCAN", "program": "dft", "known_error": "On alloys and other crystals with few anions or none in our tests, it missed measured formation enthalpies by 0.05 eV per atom and volumes by 1.5% on average. Its competing phases and elements may have used any of our builds. Put on one zero, their energies agreed within 0.13 meV per atom in nine of ten, but about one magnetic run in fifty ended in another state."}, "notes": ["A learned potential took the relaxation's first steps, and DFT finished it. No distortion of lower symmetry was looked for, except any that an order of spins or orbitals brings, so the crystal may be unstable against one.", "The values with spin–orbit coupling rest on a further run, with no atom moved. All the others leave it out.", "The hull is built from a list of measured and predicted phases of these elements, in the same method. Most of those were relaxed by a learned potential and then loosely by DFT, which in a few left the potential's cell as it was.", "In our tests the cohesive energies of 22 transition metals missed by 0.4 eV per atom on average, and a compound carries its elements' errors in proportion.", "The states at the Fermi level are averaged over about 0.1 eV.", "A label such as Sn1 counts that element's sites, in the structure's order.", "The formation energy is relative to fcc Ca, fcc Ag and grey Sn.", "Our list of phases has no other structure of this formula, so none was compared.", "r²SCAN puts grey tin, the reference for Sn, about 0.1 eV per atom too far below white tin, the metal (against the real difference in Mehl et al., arXiv:2010.07168). So a metal's formation energy can be about 0.1 eV too high for each Sn atom, as our fit to measured intermetallics also finds, with a wide scatter. That changes its energy above the hull only where elemental Sn is a competing phase."], "structure": {"cell": {"a": 4.789, "c": 16.856}, "sites": [["Ca", "4e", 0, 0, 0.1298], ["Ag", "4d", 0, 0.5, 0.25], ["Sn", "4c", 0, 0.5, 0], ["Sn", "4e", 0, 0, 0.3523]], "relaxed_in": "r²SCAN", "before_relaxation": {"source": "a calculated one from the Alexandria database", "space_group": "I4/mmm", "cell": {"a": 4.799, "c": 17.151}, "sites": [["Ca", "4e", 0, 0, 0.1302], ["Ag", "4d", 0, 0.5, 0.25], ["Sn", "4c", 0, 0.5, 0], ["Sn", "4e", 0, 0, 0.3517]]}}, "values": {"formation_energy_eV_per_atom": -0.347, "energy_above_hull_meV_per_atom": 77, "cohesive_energy_eV_per_atom": 3.22, "band_gap_eV": 0.0, "states_at_fermi_level_per_eV_per_atom": 0.25, "unenhanced_sommerfeld_coefficient_mJ_per_K2_per_mol_of_atoms": 0.6, "density_g_per_cm3": 6.62, "volume_Å3_per_atom": 24.16, "magnetic_order": "none", "formation_energy_with_spin_orbit_eV_per_atom": -0.346, "band_gap_with_spin_orbit_eV": 0.0, "states_at_fermi_level_with_spin_orbit_per_eV_per_atom": 0.26, "dimensions_of_bonding": 3, "is_polar": false, "nearest_neighbours_Å": {"Ag–Sn": 2.95, "Ca–Ag": 3.14, "Ca–Sn": 3.24}, "neighbours": {"Ca": "4 Ag at 3.14 Å and 8 Sn (4 at 3.24 and 4 at 3.40 Å) [1 more Sn at 3.75 Å]", "Ag": "4 Sn at 2.95 Å, 4 Ca at 3.14 Å and 4 Ag at 3.39 Å", "Sn1": "4 Ca at 3.24 Å and 8 Sn (4 at 3.39 and 4 at 3.45 Å) [cuboctahedron]", "Sn2": "4 Ag at 2.95 Å, 4 Ca at 3.40 Å and 4 Sn at 3.45 Å [1 more Ca at 3.75 Å]"}, "lowest_mixture_of_other_formulas": [{"formula": "CaAgSn", "space_group": "Imm2", "share_of_atoms": 0.75, "formation_energy_eV_per_atom": -0.566, "structure_is_by_analogy": true}, {"formula": "Sn", "share_of_atoms": 0.25}], "energy_above_that_mixture_meV_per_atom": 77}, "notes_on_the_results": {"notes": ["The relaxed crystal is itself among the listed phases, one from Alexandria.", "No moments survive from a start with parallel spins.", "Its electrons could fill whole bands, but these overlap the next by at least 1.46 eV."]}, "run_times": {"relaxation_and_ground_state": ["The learned potential PET-MAD, first guess at the structure, which DFT may not use (8 atoms): 13 s on 4 vCPUs (AMD EPYC).", "r²SCAN single point, 4 runs (8 atoms): from 6 s (243 k-points, light settings) to 15 s (512 k-points) on 4 vCPUs (AMD EPYC), summing to 38 s.", "r²SCAN relaxation (8 atoms, 243 k-points, 6 steps): 20 s on 4 vCPUs (AMD EPYC).", "r²SCAN single point with band energies (8 atoms, 243 k-points, bands at 127 k-points): 8 s on 16 vCPUs (AMD EPYC).", "r²SCAN single point with density of states (8 atoms, 147 k-points, 1,176-point k-mesh for the density of states): 14 s on 4 vCPUs (AMD EPYC).", "r²SCAN+SOC single point with density of states (8 atoms, 147 k-points, 1,176-point k-mesh for the density of states): 19 s on 16 vCPUs (AMD EPYC).", "Together these used 13 vCPU-minutes."]}}